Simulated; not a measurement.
{"formula": "C9H14Cl4", "space_group": "P-1", "property": "refractive index and optical absorption", "method": {"name": "r²SCAN+rVV10 by independent particles, moved to HSE06's gap, without excitons, local fields, phonons or spin–orbit coupling", "program": "dft", "known_error": "In our tests on three crystals of molecules or rare-gas atoms the refractive index was 6 to 9% too high, partly because their relaxed cells are denser than the measured ones."}, "notes": ["The onsets rest on HSE06's gap, which is too narrow in such crystals, and leave out excitons, which lower a real edge and so take back much of that error, or reverse it. In our two tests, that gap lay 0.3 and 0.4 eV above the measured edge of absorption.", "The remaining notes are on the crystal's structure and ground state.", "In a crystal of molecules, the gap in r²SCAN+rVV10 was typically 35 to 45% narrower than by G₀W₀ in our tests."], "structure": {"cell": {"a": 7.272, "b": 8.719, "c": 9.149, "alpha": 88.54, "beta": 77.6, "gamma": 72.06}, "sites": [["C", "2i", 0.0472, 0.3575, 0.1704], ["C", "2i", 0.0773, 0.4826, 0.2694], ["C", "2i", 0.1322, 0.1785, 0.1984], ["C", "2i", 0.294, 0.4827, 0.2464], ["C", "2i", 0.3062, 0.655, 0.2313], ["C", "2i", 0.3587, 0.1112, 0.1736], ["C", "2i", 0.3593, 0.2432, 0.4245], ["C", "2i", 0.4003, 0.3978, 0.3685], ["C", "2i", 0.4337, 0.0967, 0.3175], ["H", "2i", 0.0148, 0.3988, 0.7555], ["H", "2i", 0.02, 0.4664, 0.3874], ["H", "2i", 0.0629, 0.152, 0.3107], ["H", "2i", 0.0851, 0.1116, 0.1218], ["H", "2i", 0.1125, 0.6164, 0.8182], ["H", "2i", 0.1056, 0.3778, 0.0532], ["H", "2i", 0.2005, 0.2641, 0.4659], ["H", "2i", 0.3553, 0.4819, 0.4658], ["H", "2i", 0.3761, 0.4249, 0.1368], ["H", "2i", 0.3987, -0.0033, 0.379], ["H", "2i", 0.4091, -0.0095, 0.1206], ["H", "2i", 0.4289, 0.1839, 0.0955], ["H", "2i", 0.4236, 0.2105, 0.5226], ["H", "2i", 0.4401, 0.6273, 0.6709], ["Cl", "2i", 0.168, 0.7798, 0.3959], ["Cl", "2i", 0.2137, 0.746, 0.0734], ["Cl", "2i", 0.2947, 0.9702, 0.7314], ["Cl", "2i", 0.4419, 0.3435, 0.7978]], "relaxed_in": "r²SCAN+rVV10", "starting_structure": "a measured one from the Crystallography Open Database"}, "values": {"refractive_index_at_long_wavelengths": 1.68, "electronic_permittivity": 2.82, "refractive_index_at_589_nm": 1.7, "refractive_index_at_589_nm_by_polarisation": {"along b": 1.66, "along c": 1.7, "perpendicular to the bc plane": 1.74}, "birefringence_at_long_wavelengths": 0.077, "birefringence_at_589_nm": 0.082, "abbe_number": 58, "onset_of_direct_absorption_at_1_per_μm_eV": 6.06, "onset_above_band_gap_eV": 0.08, "onset_of_direct_absorption_at_10_per_μm_eV": 7.18, "direct_absorption_at_589_nm_per_μm": 0, "efficiency_of_an_ideal_solar_cell_0.5_μm_thick_by_direct_absorption_percent": 0.0}, "ground_state": {"method": "r²SCAN+rVV10", "program": "dft", "energy_above_hull_meV_per_atom": 100, "magnetic_order": "none"}, "notes_on_the_results": {"notes": ["Every transition is moved up by 1.23 eV, which makes the least direct gap 6.00 eV, as in HSE06. The band gap in HSE06 is 5.98 eV, and without phonons nothing is absorbed between the two.", "The transition across r²SCAN+rVV10's least direct gap, at Γ, is forbidden or nearly so: its Kane energy 2|p|²/m is under 0.01 eV. The first transition at that point whose mean Kane energy is 1 eV or more lies 2.50 eV higher.", "Some polarisation reaches 1 per μm at 6.03 eV, and at 6.16 eV all of them do, a spread of 0.13 eV. The first polarisation lies at 27° from c and the last at 30° from a, 82° apart.", "Up to 13 eV, the mean ε₂, smoothed by 0.1 eV, has peaks of 0.70 at 7.3 eV and 5.0 at 11.8 eV.", "The remaining notes are on the crystal's structure and ground state.", "Its volume ends 5% smaller than in the measured structure from which it began. The calculation leaves out thermal and zero-point expansion."]}, "run_times": {"this_property": ["HSE06 single point with band energies (54 atoms, 12 k-points, bands at 7 k-points): 26 s on 16 vCPUs (AMD EPYC).", "r²SCAN+rVV10 single point with independent-particle optics (54 atoms, 36 k-points, 209 bands, k·p interpolation between the k-points): 32 s on 16 vCPUs (AMD EPYC).", "r²SCAN+rVV10 single point with independent-particle optics (54 atoms, 36 k-points, 1 k-point for the optics, 88 empty bands): 23 s on 16 vCPUs (AMD EPYC).", "Together these used 22 vCPU-minutes."]}}